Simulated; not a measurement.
{"formula": "CaMgVO4F", "space_group": "C2/c", "property": "refractive index and optical absorption", "method": {"name": "r²SCAN by independent particles, moved to HSE06's gap, without excitons, local fields, phonons or spin–orbit coupling", "program": "dft", "known_error": "In our tests on 54 crystals with direct gaps over 1.2 eV, it missed the refractive index measured below the gap by 3% on average, while Abbe numbers were about a quarter too high, and absorption near the edge was often only half the measured."}, "notes": ["The onsets share the error of HSE06's gap. In our tests on 35 oxides of early transition metals to which it gave over 4 eV, HSE06's gap was always wider than the measured one, mostly an edge of absorption, by 1.0 eV on average.", "The remaining notes are on the crystal's structure and ground state.", "In our tests on thirteen oxides of pentavalent V, the gap in r²SCAN was from 13% narrower than the measured one to 30% wider, and more often wider."], "values": {"refractive_index_at_long_wavelengths": 1.85, "electronic_permittivity": 3.42, "refractive_index_at_589_nm": 1.89, "refractive_index_at_589_nm_by_polarisation": {"nearly perpendicular to the bc plane": 1.87, "at 10° from c": 1.87, "along b": 1.92}, "birefringence_at_long_wavelengths": 0.049, "birefringence_at_589_nm": 0.051, "abbe_number": 33, "onset_of_direct_absorption_at_1_per_μm_eV": 5.51, "onset_above_band_gap_eV": 0.02, "onset_of_direct_absorption_at_10_per_μm_eV": 5.66, "direct_absorption_at_589_nm_per_μm": 0, "efficiency_of_an_ideal_solar_cell_0.5_μm_thick_by_direct_absorption_percent": 0.0}, "structure": {"cell": {"a": 6.757, "b": 8.973, "c": 7.105, "beta": 113.65}, "sites": [["Ca", "4e", 0, 0.331, 0.25], ["Mg", "4a", 0, 0, 0], ["V", "4e", 0, 0.6793, 0.25], ["O", "8f", 0.115, 0.2136, 0.6196], ["O", "8f", 0.1809, 0.4389, 0.9194], ["F", "4e", 0, 0.0807, 0.25]], "relaxed_in": "r²SCAN", "starting_structure": "a calculated one from the Open Quantum Materials Database"}, "ground_state": {"method": "r²SCAN", "program": "dft", "energy_above_hull_meV_per_atom": 0, "magnetic_order": "none"}, "notes_on_the_results": {"notes": ["Every transition is moved up by 1.25 eV, which makes the least direct gap 5.50 eV, as in HSE06. That is also its band gap, to within 0.02 eV.", "The transition across r²SCAN's least direct gap, at Γ, is weak: its Kane energy 2|p|²/m is 0.51 eV, as a mean over polarisations. The first transition at that point whose mean Kane energy is 1 eV or more lies 2.33 eV higher.", "Some polarisation reaches 1 per μm at 5.50 eV, and at 5.65 eV all of them do, a spread of 0.15 eV. The first polarisation lies along a and the last along b, 90° apart.", "Up to 13 eV, the mean ε₂, smoothed, has peaks of 5.4 at 6.0 eV, 5.7 at 8.4 eV and 5.3 at 9.1 eV."]}, "run_times": {"this_property": ["HSE06 single point with band energies (16 atoms, 30 k-points, bands at 5 k-points): 34 s on 16 vCPUs (Intel Xeon).", "r²SCAN single point with independent-particle optics, 2 runs (16 atoms, 100 k-points): 19 s (1 k-point for the optics, 47 empty bands) and 5.0 min (65 empty bands) on 4 vCPUs (AMD EPYC).", "Together these used 31 vCPU-minutes."]}}